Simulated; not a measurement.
{"formula": "CdPtSbO6", "space_group": "P-31c", "property": "band gap", "method": {"name": "HSE06, without phonons or spin–orbit coupling", "program": "The DFT code, with its own PAW data", "known_error": "We have no test on such magnets, and in our tests on 44 magnetic insulators of 3d metals HSE06 missed the measured gap by 0.7 eV on average."}, "notes": ["HSE06 with spin–orbit coupling isn't set up here for magnets.", "Spin–orbit coupling, which is left out, may change this gap.", "The remaining notes are on the crystal's structure and ground state.", "Without a U, r²SCAN can turn an insulating oxide or halide with moments into a metal.", "r²SCAN can give a metal moments that are too large, or that the real one lacks, and can choose the wrong order."], "caution": "Some of these results are doubtful; see the notes after them.", "structure": {"cell": {"a": 5.248, "c": 9.483}, "sites": [["Cd", "2b", 0, 0, 0], ["Pt", "2c", "1/3", "2/3", 0.25], ["Sb", "2d", "2/3", "1/3", 0.25], ["O", "12i", 0.0027, 0.3638, 0.1375]], "relaxed_in": "r²SCAN", "starting_structure": "a calculated one from the Alexandria database"}, "values": {"band_gap_eV": 0.39, "gap_type": null, "least_direct_gap_eV": null, "band_gap_with_spin_orbit_eV": null, "sizes_of_the_largest_moments_within_atomic_spheres_μB": {"Pt": 0.36, "O": 0.21}}, "ground_state": {"method": "r²SCAN", "program": "dft", "energy_above_hull_meV_per_atom": 72, "band_gap_eV": 0.0, "band_gap_with_spin_orbit_eV": 0.0, "magnetic_order": "ferromagnetic"}, "notes_on_the_results": {"notes": ["By itself the majority spin has a gap of 3.72 eV, and the minority spin one of 0.39.", "The band edges were sought over the whole zone, but the least direct gap wasn't.", "HSE06's state is the lowest that the DFT code found in a search among other orbitals, spin states and valences, in the ground state's cell and magnetic order.", "It lies 5.7 meV per atom below the state that HSE06 reaches without a search, which has no gap.", "Atoms of O whose moments are alike in size in r²SCAN, at about 0.10 μB, have from 0.03 to 0.21 μB in it.", "Its electrons have less symmetry than the structure, which wasn't relaxed in that state.", "A distortion would probably widen the gap.", "The search can miss a lower state, and doesn't try orders of the charges or orbitals that need a larger cell.", "The gap is from a k-mesh of 75 points, and changes by under 1% on one of 196.", "HSE06 can hold up moments and open a false gap in a compound of a 4d or 5d metal that is really a metal, as many ruthenates and molybdates are.", "The remaining notes are on the crystal's structure and ground state.", "The Pt ions lie on a symmetry axis and, by a rough count from the net moment, may have their d level partly filled. Uniform strains that split it led to no clearly lower state, but no run started from a Jahn–Teller distortion that alternates from ion to ion. So r²SCAN could have missed a gap that needs such a distortion, or an order of the orbitals or charges.", "Spin–orbit coupling takes the ground state's density of states at the Fermi level from 0.41 to 0.59 per eV per atom. So large a change may come from a sharp peak, and is then unreliable."]}, "run_times": {"this_property": ["HSE06 single point (18 atoms, 75 k-points, spin-polarised): 55 s on 16 vCPUs (Intel Xeon).", "HSE06 search for a lower state of the electrons (18 atoms, 75 k-points, spin-polarised): 8.3 min on 16 vCPUs (Intel Xeon).", "HSE06 single point with a search for the band edges (18 atoms, 75 k-points, spin-polarised): 46 s on 16 vCPUs (Intel Xeon).", "HSE06 single point with a search for the band edges, on a denser k-mesh (18 atoms, 196 k-points, spin-polarised): 90 s on 16 vCPUs (Intel Xeon).", "Together these used 3.1 vCPU-hours."]}}